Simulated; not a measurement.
{"formula": "Rb10Au4S", "space_group": "R-3m", "property": "Mössbauer parameters", "of": {"nucleus": "197Au"}, "method": {"name": "r²SCAN", "program": "dft", "known_error": "Those of linear gold(I) were 11 to 38% too small, and those of square-planar gold(III) up to 1.9 mm/s off, most of all where the measured one is near zero. These runs use the DFT code's usual PAW data, as the ground state did."}, "notes": ["The hyperfine field rests on the calculated magnetic order, leaves out its orbital and dipolar parts, which can be as large, and isn't given as a value. It has hardly been tested at this nucleus, and may be several times off.", "Spin–orbit coupling is left out, which can move the gradients at and beside Au. In our tests it moved some heavy elements' by next to nothing, and Bi's in Bi₂Se₃ by over half.", "The gradients are those of the magnetic state, whose order, uneven filling of the orbitals or slight distortion can give a site a gradient or an asymmetry that the structure's symmetry forbids.", "The line was fitted to shifts from −1.47 to +2.45 mm/s, so one outside that range may be further off.", "The remaining notes are on the crystal's structure and ground state.", "r²SCAN can give a metal moments that are too large, or that the real one lacks, and can choose the wrong order."], "caution": "Some of these results are doubtful; see the notes after them.", "values": {"sites": {"Au1": {"isomer_shift_mm_per_s": null, "quadrupole_splitting_mm_per_s": -0.19, "Vzz_1e21_V_per_m2": -1.83, "asymmetry": 0, "Vzz_axis": "along c (towards a neighbouring Rb)", "contact_hyperfine_field_T": null}, "Au2": {"isomer_shift_mm_per_s": null, "quadrupole_splitting_mm_per_s": 0.04, "contact_hyperfine_field_T": null}}}, "structure": {"cell": {"a": 5.73, "c": 72.398}, "sites": [["Rb", "6c", 0, 0, 0.0459], ["Rb", "6c", 0, 0, 0.1501], ["Rb", "6c", 0, 0, 0.251], ["Rb", "6c", 0, 0, 0.3467], ["Rb", "6c", 0, 0, 0.4486], ["Au", "6c", 0, 0, 0.2008], ["Au", "6c", 0, 0, 0.3963], ["S", "3a", 0, 0, 0]], "relaxed_in": "r²SCAN", "starting_structure": "a calculated one from the Alexandria database"}, "ground_state": {"method": "r²SCAN", "program": "dft", "energy_above_hull_meV_per_atom": 47, "magnetic_order": "ferromagnetic", "kind_of_order_is_decided_in_this_method": false}, "notes_on_the_results": {"notes": ["The parameters are for atoms at rest. Velocities are for the γ ray of 77.3 keV. The splitting has the sign of eQVzz, for the ground level's tabulated quadrupole moment Q of +547 mb (Stone, IAEA, INDC(NDS)-0833, 2021). A site's number counts its element's sites in the structure's order.", "At Au1 the isomer shift comes out as +7.74 mm/s.", "At Au1 the calculation gives a contact hyperfine field of +30.8 T, counted as positive along the crystal's net spin moment.", "At Au2 the isomer shift comes out as +7.46 mm/s.", "At Au2, a coarser mesh of k-points changes the quadrupole splitting by 0.02 mm/s.", "So its gradient, in 10²¹ V/m², isn't given as a value: Vzz = +0.36 along c (towards a neighbouring Rb) and η = 0.", "At Au2 the calculation gives a contact hyperfine field of −0.1 T, counted as positive along the crystal's net spin moment.", "By Löwdin's projections in the DFT code, Au1's d orbitals hold 9.95 electrons, and dxy + dx²−y² − (dxz + dyz)/2 − dz² is 0.00, with z along the axis of Vzz; Au2's d orbitals hold 9.95 electrons, and dxy + dx²−y² − (dxz + dyz)/2 − dz² is 0.00, with z along the axis of Vzz. These counts move charge from anions to cations, so they compare only between sites with like neighbours, and to about 0.03 electron. A positive imbalance makes Vzz more positive, but uneven p orbitals, which aren't counted, often outweigh it.", "The isomer shift is against a source in Pt, from the density at the nucleus by a straight line that is fitted to the measured shifts of 12 sites. It misses those by nearly a fifth of their range, so the shift isn't given as a value.", "The remaining notes are on the crystal's structure and ground state.", "The magnetic order is undecided, since the lowest states are too close to rank with confidence."]}, "run_times": {"this_property": ["r²SCAN single point with electric field gradients (15 atoms, 361 k-points, spin-polarised): 72 s on 16 vCPUs (Intel Xeon).", "r²SCAN single point with electric field gradients on a coarser k-mesh as a check (15 atoms, 169 k-points, spin-polarised): 98 s on 4 vCPUs (Intel Xeon).", "r²SCAN single point (15 atoms, 169 k-points, spin-polarised): 34 s on 16 vCPUs (AMD EPYC).", "Together these used 35 vCPU-minutes."]}}